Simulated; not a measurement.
{"formula": "In5Sn", "space_group": "R32", "property": "orbital make-up of the electronic states", "method": {"name": "r²SCAN, with Löwdin's projections of the states", "program": "our DFT code", "known_error": "In our tests on 61 crystals, our DFT code and VASP agreed within 0.05 eV on a centre and 1 point on a share nine times in ten, but another choice of orbitals often changes a share by 10 to 60% of itself, and typically moves a centre by 0.1 eV, or by 0.3 for an early metal's d and 0.7 for a metal's p."}, "notes": ["Our DFT code projects the states on free atoms' orbitals, made orthogonal by Löwdin's method, and our own script averages over energy, so counts and shares are approximate.", "A shell's centre is the mean energy of the middle 80% of its filled states, over all its element's atoms, and its marks are the means around their 10% and 90% points. Its count includes its share of the bonds, so a formally empty shell has one too.", "Energies are from the Fermi level, and states are counted down to −17 eV. A shell may have gaps between its marks, so its centre is a mean and needn't be a level. Weight in a distant band can pull a mark far out, and the centre too.", "Densities of states are of both spins, and are converged to about 5%, except beside narrow peaks and in dips. Those at the Fermi level are averaged over about 0.1 eV, so beside a steep edge they take in its tail.", "The rest of the states lies in shells that aren't named, such as most elements' outer s, or in no orbital, as between the atoms.", "These states are calculated without spin–orbit coupling, which would split In 5p and Sn 5p.", "The remaining notes are on the crystal's structure and ground state.", "r²SCAN puts grey tin, the reference for Sn, about 0.1 eV per atom too far below white tin, the metal (against the real difference in Mehl et al., arXiv:2010.07168). So a metal's formation energy can be about 0.1 eV too high for each Sn atom, as our fit to measured intermetallics also finds, with a wide scatter. That changes its energy above the hull only where elemental Sn is a competing phase."], "values": {"filled_shells": {"In 5s": {"electrons_per_atom": 1.3, "centre_eV": -4.43, "lower_mark_eV": -8.3, "upper_mark_eV": -1.0}, "In 5p": {"electrons_per_atom": 1.7, "centre_eV": -3.73, "lower_mark_eV": -8.3, "upper_mark_eV": -0.6}, "Sn 5s": {"electrons_per_atom": 1.6, "centre_eV": -6.42, "lower_mark_eV": -9.4, "upper_mark_eV": -1.9}, "Sn 5p": {"electrons_per_atom": 2.3, "centre_eV": -3.0, "lower_mark_eV": -7.1, "upper_mark_eV": -0.5}}, "states_at_the_fermi_level_per_eV_per_atom": 0.47, "mean_states_per_eV_per_atom_in_ranges_from_the_fermi_level": {"−1.5 to 0 eV": 0.46, "−0.3 to 0 eV": 0.46, "0 to 0.3 eV": 0.48, "0 to 1.5 eV": 0.49}, "shares_at_the_fermi_level_percent": {"In 5p": 54, "In 5s": 22, "Sn 5p": 18, "Sn 5s": 3, "the rest": 3}, "states_at_the_fermi_level_per_eV_per_atom_of_its_element": {"In 5s": 0.13, "In 5p": 0.31, "Sn 5s": 0.08, "Sn 5p": 0.51}}, "structure": {"cell": {"a": 5.715, "c": 16.937}, "sites": [["In", "6c", 0, 0, 0.1721], ["In", "9d", 0.6682, 0, 0], ["Sn", "3b", 0, 0, 0.5]], "relaxed_in": "r²SCAN", "starting_structure": "a calculated one, made by putting other elements into a structure from the Materials Project or the Crystallography Open Database and relaxing it with the learned potential PET-OMat"}, "ground_state": {"method": "r²SCAN", "program": "our DFT code", "energy_above_hull_meV_per_atom": 69, "magnetic_order": "none"}, "notes_on_the_results": {"notes": ["Within 1.5 eV of the Fermi level the density of states, per eV and atom and averaged over about 0.1 eV, is highest (0.50) at −1.25 eV. Within 1.5 eV of the Fermi level it is lowest (0.44) at −0.60 eV.", "The remaining notes are on the crystal's structure and ground state.", "Another structure of this formula, one from Alexandria in space group C2/m, lies 14 meV per atom below the crystal."]}, "run_times": {"this_property": ["Our DFT code, r²SCAN single point with density of states (6 atoms, 8×8×8 k-mesh, 14×14×14 k-mesh for the density of states): 25 s on 16 vCPUs (AMD EPYC)."]}}